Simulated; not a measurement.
{"formula": "Sc3NiAu2Zn3", "space_group": "P-62m", "property": "optical response and colour of a metal", "method": {"name": "r²SCAN", "program": "dft", "known_error": "In our tests on 21 metals, its reflectance near 633 nm missed the measured one by 4 percentage points in the median, but by 19 to 28 in copper, TiN and AuAl₂, and in an earlier test by 38 in VN."}, "notes": ["The spectrum is that of independent particles, without local fields or spin–orbit coupling. The free electrons' damping isn't calculated, but taken as 0.1 eV. The transitions between bands are smeared by 0.1 eV, and their lifetimes, which would smooth peaks and dips, are left out.", "A reflectance is a flat surface's at normal incidence, and the colour is that of its mirror reflection in daylight. They and ε are means over polarisations. The film is free-standing and has that mean ε, and the sunlight is AM1.5G. The sphere is far smaller than the wavelength, and a value for a range is a mean over photon energy.", "r²SCAN puts the filled d bands of Au too high, so any transitions from them begin too low, in a true metal by some tenths of an eV.", "The lowest plasmon is taken as the first energy at which ε₁ rises through zero with an ε₂ under 2, or under 5 if that zero is sharp. The strongest peak of energy loss can lie far higher. Over 8 eV ε₁ often grazes zero, so the plasmon can be many eV wide, and another zero could have counted. Its energy hasn't been tested against measurement."], "structure": {"cell": {"a": 6.934, "c": 3.724}, "sites": [["Sc", "3f", 0.3928, 0, 0], ["Ni", "1a", 0, 0, 0], ["Au", "2d", "1/3", "2/3", 0.5], ["Zn", "3g", 0.7646, 0, 0.5]], "relaxed_in": "r²SCAN", "starting_structure": "a calculated one from the Open Quantum Materials Database"}, "values": {"unscreened_plasma_energy_of_free_electrons_eV": 4.59, "least_unscreened_plasma_energy_over_polarisations_eV": 3.98, "polarisation_of_plasmon_and_onset": "along c", "lowest_plasmon_eV": 12.36, "interband_onset_eV": null, "reflectance_percent": {"450 nm": 53, "550 nm": 59, "633 nm": 62, "650 nm": 62}, "permittivity_at_633_nm": {"ε1": -7.0, "ε2": 19}, "interband_ε2": {"0.5 eV": 85, "0.75 eV": 48, "1 eV": 34, "1.25 eV": 21, "1.5 eV": 16, "2 eV": 18, "3 eV": 10, "5 eV": 6.3}, "plasmonic_quality_−ε1/ε2_at_633_nm": 0.36, "colour_CIELAB": {"L*": 81, "a*": 0, "b*": 5, "C*": 5}, "sunlight_absorbed_by_an_opaque_piece_percent": 37, "daylight_through_a_10_nm_film_percent": 26, "width_of_hyperbolic_range_eV": 0.0, "absorption_of_a_small_sphere_in_water_um2_per_um3": {"400 to 700 nm": 19, "700 to 1350 nm": 5.9}, "mean_interband_ε2_from_800_to_2500_nm": 37}, "ground_state": {"method": "r²SCAN", "program": "dft", "energy_above_hull_meV_per_atom": 5, "magnetic_order": "none"}, "notes_on_the_results": {"notes": ["The free electrons' plasma energy is 4.59 eV (4.0 across c and 5.6 along c). The plasmon is given for light polarised along c, where the crystal conducts best. That polarisation's ε₁ first rises through zero at 4.19 eV, but with an ε₂ of 7.2 that is too damped to count as a plasmon. The lowest zero that is sharp, or has little loss, is the plasmon at 12.36 eV.", "Up to 8 eV, the mean ε₂ of the transitions between bands has a local peak of 23 at 1.8 eV. For light polarised along c, the ε₂ of the transitions between bands is already over 1 at 0.3 eV, the lowest energy that is looked at, so no onset is given. A clear window, in which it stays under 1 just above the plasmon, is looked for only where the plasmon lies under 5 eV.", "At 633 nm, depending on the polarisation, it reflects 60% across c and 66% along c, a contrast of 6 points.", "Between 0.5 and 5 eV, a small sphere of it in water absorbs with its most prominent peak at 1.57 eV, where its cross-section for each volume is 10 μm² per μm³ and ε is −5.9 + 15i for the polarisation that absorbs most. By 5 eV that cross-section has risen further, to 71. The sphere's plasmon needs ε₁ near −3.5 and a small ε₂.", "From 1.67 eV to 1.81 eV, ε₁ is negative for one polarisation and positive for another, and that is the widest of several such stretches. But to count as hyperbolic it has to be larger in size than ε₂ in both, and no such range is 0.05 eV wide. Within that stretch it comes nearest at 1.76 eV, where ε is 1.4 + 22i across c and −6.7 + 23i along c."]}, "run_times": {"this_property": ["r²SCAN single point with independent-particle optics (9 atoms, 588 k-points, 132 bands, k·p interpolation between the k-points): 2.3 min on 4 vCPUs (Intel Xeon)."]}}